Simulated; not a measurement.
{"formula": "LaScTcO6", "space_group": "C2", "property": "band gap", "method": {"name": "HSE06, without phonons or spin–orbit coupling", "program": "dft", "known_error": "In our one test on a magnet of a 4d or 5d metal HSE06's gap was about 2 eV wider than the measured one, and in 44 magnetic insulators of 3d metals it missed by 0.7 eV on average."}, "notes": ["The least direct gap is taken within one spin.", "HSE06's band edges were sought on its k-mesh, at points where the ground state's bands lie at or near their edges, and where its own levels pointed to a narrower gap. So a place that symmetry doesn't fix is usually taken from those bands, and is only rough.", "An atomic sphere holds only a third to three quarters of a 4d or 5d ion's spin.", "Coordinates of k are in the reciprocal axes of the conventional cell.", "The remaining notes are on the crystal's structure and ground state.", "r²SCAN can choose the wrong magnetic order, or give one to a crystal that really has none."], "caution": "Some of these results are doubtful; see the notes after them.", "structure": {"cell": {"a": 11.208, "b": 8.887, "c": 5.362, "beta": 115.71}, "sites": [["La", "2a", 0, 0, 0], ["La", "2b", 0, 0.3614, 0.5], ["Sc", "4c", 0.2341, 0.5888, 0.1779], ["Tc", "4c", 0.2341, 0.7577, 0.68], ["O", "4c", 0.1356, 0.2099, 0.922], ["O", "4c", 0.1365, 0.7616, 0.3138], ["O", "4c", 0.1403, 0.1324, 0.4087], ["O", "4c", 0.1421, 0.5926, 0.7521], ["O", "4c", 0.1436, 0.4163, 0.2781], ["O", "4c", 0.1489, 0.8977, 0.8068]], "relaxed_in": "r²SCAN", "starting_structure": "a calculated one from the Alexandria database"}, "values": {"band_gap_eV": 1.64, "gap_type": "indirect", "valence_top_at": "near k = (0.05, 0, −0.25)", "conduction_bottom_at": "zone-boundary point k = (1, 0, 0)", "least_direct_gap_eV": 1.67, "least_direct_gap_at": "near k = (0.43, 0, −0.15)", "sizes_of_the_largest_moments_within_atomic_spheres_μB": {"Tc": 0.49}}, "ground_state": {"method": "r²SCAN", "program": "dft", "energy_above_hull_meV_per_atom": 68, "band_gap_eV": 0.32, "magnetic_order": "ferromagnetic"}, "notes_on_the_results": {"notes": ["Both edges belong to the majority spin.", "HSE06 can hold up moments and open a false gap in a compound of a 4d or 5d metal that is really a metal, as many ruthenates and molybdates are.", "The remaining notes are on the crystal's structure and ground state.", "The crystal's relaxation began in space group P312 with 9 atoms in the primitive cell, and didn't keep that symmetry."]}, "run_times": {"this_property": ["HSE06 single point with band energies (18 atoms, 36 k-points, bands at 10 k-points, spin-polarised): 2.0 min on 16 vCPUs (Intel Xeon)."]}}